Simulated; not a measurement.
{"formula": "Ti3TaZn", "space_group": "C2/m", "property": "magnetic ground state among collinear orders", "method": {"name": "r²SCAN", "program": "dft", "known_error": "On metals with no moment on V to Ni or in an f shell in our tests, it told rightly whether a magnet has a net moment or is an antiferromagnet in 4 of 7, gave moments to 7 of 18 that have no magnetic order, and made weak magnets' moments several times too large. Its competing phases and elements may have used any of our builds. Put on one zero, their energies agreed within 0.13 meV per atom in nine of ten, but about one magnetic run in fifty ended in another state."}, "notes": ["The moments are spins alone, and a site's is that within a sphere whose radius is about 0.4 of its atom's shortest bond.", "A label such as Ti1 counts that element's sites, in the structure's order.", "The values with spin–orbit coupling rest on a further run, with no atom moved and the spins started along c. All the others leave it out.", "r²SCAN can give a metal moments that are too large, or that the real one lacks, and can choose the wrong order."], "caution": "Some of these results are doubtful; see the notes after them.", "values": {"magnetic_order": "antiferromagnetic", "kind_of_order_is_decided_in_this_method": true, "net_moment_μB_per_formula_unit": 0.0, "site_moments_μB": {"Ti1": [0.85, -0.85], "Ti2": [0.84, -0.84], "Ti3": [0.72, -0.72], "Ta": [0.2, -0.2]}, "with_spin_orbit": {"sizes_of_spin_moments_μB": {"Ti": {"from": 0.72, "to": 0.84}, "Ta": 0.19}}, "without_it_on_the_same_k_points": {"sizes_of_spin_moments_μB": {"Ti": {"from": 0.73, "to": 0.86}, "Ta": 0.2}}, "list_of_orders": [{"order": "the ground state's order (spins opposed in none of the Ti1–Ti1 pairs at 2.80 Å, all of the Ti1–Ti2 pairs at 2.81 Å, all of the Ti3–Ti3 pairs at 2.86 Å, all of the Ti2–Ti3 pairs at 3.17 Å and all of the Ti3–Ti3 pairs at 4.32 Å)", "energy_meV_per_magnetic_atom": -12.9}, {"order": "spins opposed in none of the Ti1–Ti1 pairs at 2.80 Å, all of the Ti1–Ti2 pairs at 2.81 Å, none of the Ti3–Ti3 pairs at 2.86 Å, all of the Ti2–Ti3 pairs at 3.17 Å and none of the Ti3–Ti3 pairs at 4.32 Å (0.4 to 0.8 μB on Ti)", "energy_meV_per_magnetic_atom": 0}, {"order": "spins opposed in all of the Ti1–Ti1 pairs at 2.80 Å, none of the Ti1–Ti2 pairs at 2.81 Å, none of the Ti3–Ti3 pairs at 2.86 Å, all of the Ti2–Ti3 pairs at 3.17 Å and all of the Ti3–Ti3 pairs at 4.32 Å (0.6 μB on Ti)", "energy_meV_per_magnetic_atom": 4.0}]}, "structure": {"cell": {"a": 9.922, "b": 4.636, "c": 7.702, "beta": 107.99}, "sites": [["Ti", "4i", 0.048, 0, 0.3468], ["Ti", "4i", 0.2518, 0, 0.758], ["Ti", "4i", 0.4328, 0, 0.1428], ["Ta", "4i", 0.3509, 0, 0.4531], ["Zn", "4i", 0.1358, 0, 0.0507]], "relaxed_in": "r²SCAN", "starting_structure": "a calculated one from the Alexandria database"}, "ground_state": {"method": "r²SCAN", "program": "dft", "energy_above_hull_meV_per_atom": 67}, "notes_on_the_results": {"notes": ["By their coarse meshes of k-points, the list's energies can be several meV off.", "Spins are parallel out to 2.81 Å, and opposed in all of the Ti1–Ti2 pairs at 2.83 Å and in none of the Ti1–Ti3 pairs at 2.84 Å.", "This is the lowest state found from 46 collinear starts. The list's distances and energies, per Ti, are from rougher runs with fewer k-points, on the structure relaxed from parallel spins. With the two compared states relaxed and with the full k-points, this state lies 16.3 meV per Ti below the state that parallel spins led to. Some spins of a parallel start turned over by themselves, so there is no relaxed parallel state to compare with. The list leaves out further states, from +6.6 up."]}}